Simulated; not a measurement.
{"formula": "Ag2BeSnSe4", "space_group": "I-4", "property": "point defect", "of": {"defect": "Cr on Sn's site"}, "method": {"name": "r²SCAN+rVV10 supercell at one k-point, searched from several starting structures in PBEsol, corrected for its size, and set against HSE06's band edges", "program": "VASP 6.6.1, with our DFT code for the band edges and the permittivity, and pydefect 0.10.1 for the correction", "known_error": "Twenty-nine levels of Ti to Cu, nearly all in tetrahedral semiconductors, were 0.2 eV from measured ones on average, but both in gaps of over 3.5 eV were 0.8 too high; formation energies were 0.5 eV off for Schottky and Frenkel pairs, nearly all in halides, and a like calculation of neutral oxygen vacancies was 0.8 eV off."}, "notes": ["Charges from +2 to −4 were calculated, in a supercell of 48 atoms whose images lie 10.9 Å apart. There, at one mean-value k-point, away from Γ, VASP relaxed 35 defect structures with PBEsol, and then, with r²SCAN+rVV10, the best at each charge that the defect held. A relaxation stops, often at its first step in the second functional, once it is predicted to gain under 4 meV more in the first or 8 meV in the second, and that gain is counted. One that runs out of steps may have up to 50 meV left. The size correction (after Kumagai and Oba) uses a static permittivity of 10.9 to 11.1 by axis.", "Where Cr has a partly filled d or f shell, its levels are less sure, since r²SCAN misplaces such a shell.", "The remaining notes are on the crystal's structure and ground state.", "r²SCAN+rVV10 puts Cu's and Ag's filled d levels too high, so such a compound's gap is typically 0.6 to 1.1 eV too narrow, and can close."], "caution": "Some of these results are doubtful; see the notes after them.", "values": {"host_band_gap_eV": 1.43, "stable_charges": [0, -1], "transition_levels": [{"charges": "0/-1", "above_valence_band_eV": 1.05, "below_conduction_band_eV": 0.38}], "formation_energy_with_fermi_level_at_valence_band_top_eV": {"+2": 1.84, "+1": 1.42, "0": 1.28, "-1": 2.33, "-2": 4.17}, "formation_energy_with_fermi_level_in_mid_gap_eV": 1.28, "growth_for_these_energies": {"favours_the_defect": "most", "chemical_potentials_from_elements_at_0_K_eV": {"Cr": -2.24, "Sn": -1.24}, "in_equilibrium_with": ["the phases into which the crystal would decompose, in its place", "solid BeSe from the Materials Project", "solid Ag₈SnSe₆ from the Materials Project", "solid AgSe₂ (structure by analogy)", "solid AgCrSnSe₄ from the Materials Project"]}, "unpaired_electrons": {"0": 2, "-1": 3}, "capture_of_a_carrier": {"charge_before": -1, "captures": "hole", "zero_phonon_line_eV": 1.05, "relaxation_energy_eV": 0.22, "mean_phonon_energy_meV": 22, "huang_rhys_factor": 9.8, "classical_barrier_to_nonradiative_capture_eV": 0.8, "emission_peak_if_radiative_eV": 0.83, "emission_width_at_300_K_eV": 0.26}}, "structure": {"cell": {"a": 5.965, "c": 10.844}, "sites": [["Ag", "2a", 0, 0, 0], ["Ag", "2c", 0, 0.5, 0.25], ["Be", "2b", 0, 0, 0.5], ["Sn", "2d", 0, 0.5, 0.75], ["Se", "8g", 0.2159, 0.227, 0.6127]], "relaxed_in": "r²SCAN+rVV10", "starting_structure": "a calculated one from the Alexandria database"}, "ground_state": {"method": "r²SCAN+rVV10", "program": "our DFT code", "energy_above_hull_meV_per_atom": 15, "magnetic_order": "none"}, "notes_on_the_results": {"notes": ["Aligned by the mean electrostatic potential, HSE06's valence-band top lies 0.36 eV below r²SCAN+rVV10's, and its conduction-band bottom 0.22 eV above r²SCAN+rVV10's, whose gap is 0.85 eV with the supercell's settings. These values leave out spin–orbit coupling, which narrows the ground state's gap by 0.04 eV. Unless it is said below, a deep level stays put while those edges move, so its depth changes by that edge's shift.", "No positive state was found to be stable in the gap (though the crossing (+1/0) lies only 0.14 eV inside the valence band).", "At a charge of 0, with two unpaired electrons and 79% of the atoms' spin on one Cr, it has 4 Se at 2.37 Å, where Sn had 4 Se at 2.56 Å. At a charge of −1, with three unpaired electrons and 88% of the atoms' spin on one Cr, it has 4 Se at 2.43 Å, where Sn had 4 Se at 2.56 Å.", "These energies put the crystal 15 meV per atom above its competing phases of other formulas, which is within the functional's error, so it is taken as level with them, which narrows the chemical potentials' range or fixes them.", "At a charge of −1 the defect can capture a hole from the valence-band top, which frees 1.05 eV. The atoms then move, by 4.1 amu^½ Å in mass-weighted distance, and give 0.22 eV to phonons, so the emission peaks at 0.83 eV. Of that relaxation, 0.05 eV is the correction for the cell's size, mostly for the ions' polarisation beyond it. The motion and its forces are only those within the cell. By the forces that set off that motion, the phonons' mean energy is 22 meV, and so the Huang–Rhys factor is 9.8. That makes the band 0.16 eV wide at half its height in the cold, and 0.26 eV at 300 K. The two states' parabolas cross 0.80 eV up, which is the classical barrier to capture without light. Any error in HSE06's gap passes into these energies. Stiff modes rule the phonons' mean energy, so the Huang–Rhys factor is a lower bound. This isn't the light of a transition within Cr's own d or f shells, which wasn't calculated. In our tests in GaN, this method's emission peaks were 0.15 to 0.9 eV too low.", "These numbers aren't settled, and are only for information. With the Fermi level at the valence-band top, the formation energy came out at 8.27 eV at a charge of −4.", "With the Fermi level at the valence-band top, the formation energy is 6.76 eV at a charge of −3. By these runs that charge is never stable, and in a larger cell the defect may not keep it.", "At a charge of +1, where it isn't stable, the last carriers may be the band's own, which only so small a cell holds near the defect. Only the nearest neighbours are listed, so longer bonds may be left out."]}, "run_times": {"this_property": ["Our DFT code, r²SCAN single point, 2 runs (8 atoms): 10 s (4×4×4 k-mesh) and 19 s (200 k-points) on 4 vCPUs (AMD EPYC).", "Our DFT code, r²SCAN single point with band energies, 3 runs (8 atoms): from 12 s (5×5×5 k-mesh, bands at 4 k-points) to 32 s (128 k-points, bands at 97 k-points) on 4 vCPUs (AMD EPYC), summing to 59 s.", "Our DFT code, HSE06 single point with band energies (8 atoms, 75 k-points, bands at 2 k-points): 68 s on 16 vCPUs (AMD EPYC).", "Our DFT code, r²SCAN DFPT Γ-point phonons, permittivity and Born charges with their ground state (8 atoms, 128 k-points, 9×9×9 k-mesh for the density and further k-points of its own for the field's response): 1.9 min on 16 vCPUs (AMD EPYC).", "pydefect, finite-size charge corrections, 37 runs: 2 to 3 s each on 4 vCPUs, summing to 77 s.", "Its runs, timed or not, include those on the perfect crystal, and any on an element, but not those behind its hull of competing phases."]}}